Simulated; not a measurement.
{"formula": "BaSrSi4", "space_group": "Pnma", "property": "band gap under pressure", "method": {"name": "r²SCAN, from cells of slightly less and more volume with the shape and atoms relaxed, at 0 K", "program": "dft", "known_error": "In our tests of r²SCAN on nine mostly stiff crystals without moments, the gap's dE/d ln V was on average 1.0 eV from the measured one and its dE/dP 7 meV per GPa, though a soft crystal's error per GPa can be many times that."}, "caution": "The crystal's structure or ground state is in some doubt; see the notes after the results.", "values": {"gap_slope_with_pressure_meV_per_GPa": -102, "gap_slope_with_log_volume_eV": 2.97, "least_direct_gap_slope_with_log_volume_eV": 1.75, "hydrostatic_bulk_modulus_GPa": 29.0}, "structure": {"cell": {"a": 9.158, "b": 6.578, "c": 11.25}, "sites": [["Ba", "4c", 0.019, 0.25, 0.1868], ["Sr", "4c", 0.3579, 0.25, 0.906], ["Si", "4c", 0.1981, 0.25, 0.4624], ["Si", "4c", 0.4047, 0.25, 0.5952], ["Si", "8d", 0.1874, 0.0684, 0.6465]], "relaxed_in": "r²SCAN", "starting_structure": "a calculated one from the Alexandria database"}, "ground_state": {"method": "r²SCAN", "program": "dft", "energy_above_hull_meV_per_atom": 50, "band_gap_eV": 1.01, "magnetic_order": "none"}, "notes_on_the_results": {"notes": ["With 2% less and more volume (steps of 0.02 in ln V), and the shape and atoms relaxed, the pressure changes by +0.61 and −0.55 GPa, which is a bulk modulus of 29.0 GPa. Each 1% of volume changes a by 0.86%, b by 0.08% and c by 0.07%.", "The r²SCAN gap changes by −59 meV when squeezed and by +59 meV when stretched, so dE/d ln V is 2.97 eV and dE/dP is −102.3 meV per GPa.", "The least direct gap changes by −36 meV when squeezed and by +34 meV when stretched, so its dE/d ln V is 1.75 eV and its dE/dP is −60.2 meV per GPa.", "The remaining notes are on the crystal's structure and ground state.", "Another structure of this formula, one from the Materials Project in space group C222_1, lies 37 meV per atom below the crystal.", "At its size, the gap in r²SCAN is typically 20 to 40% too narrow, by our tests, and can be under half the real one."]}, "run_times": {"this_property": ["r²SCAN relaxation in a fixed cell, 8 runs (24 atoms, 60 k-points): from 10 s (1 step) to 30 s (5 steps) on 16 vCPUs, summing to 2.5 min.", "r²SCAN single point with band energies, 3 runs (24 atoms, 18 k-points, bands at 37 k-points): 8 to 13 s each on 16 vCPUs (AMD EPYC), summing to 32 s.", "Together these used 48 vCPU-minutes."]}}